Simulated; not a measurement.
{"formula": "LaRh3Si2", "space_group": "P6/mmm", "property": "surface energy and work function", "of": {"face": "(1 1 -2 1)", "termination": "half a plane of Rh, with LaRh2Si2 at 1.11 Å beneath it as cut"}, "method": {"name": "r²SCAN on a slab", "program": "dft", "known_error": "In our r²SCAN tests, work functions were 0.2 eV too low on average and up to 0.7 (37 faces of 16 crystals), and five elements' mean surface energies within 21% of measurement; compounds' are untested."}, "notes": ["The surface stress is rough: in our test on one face of a metal, it went from 0.8 to 1.9 N/m with the mesh and the thickness.", "The cut leaves half of one plane on each side, and a face that ends in a whole plane can have very different values.", "The slab is bare and stoichiometric. A learned potential (PET-OMat) chose its cut and starting positions, from which r²SCAN relaxed it, with its middle held. A reconstruction may have been missed, and no other thickness was tried.", "The remaining notes are on the crystal's structure and ground state.", "A real form can lie above another if it is made at high pressure or temperature. DFT can also misrank two forms, as r²SCAN puts rutile above anatase, and hcp Co above bcc."], "caution": "Some of these results are doubtful; see the notes after them.", "values": {"surface_energy_J_per_m2": 1.59, "work_function_eV": 4.09, "tensile_surface_stress_averaged_over_directions_N_per_m": 2.3, "outer_atoms_move_out_from_slab_middle_A": {"Rh": -0.44}}, "structure": {"cell": {"a": 5.625, "c": 3.635}, "sites": [["La", "1a", 0, 0, 0], ["Rh", "3g", 0.5, 0, 0.5], ["Si", "2c", "1/3", "2/3", 0]], "relaxed_in": "r²SCAN", "starting_structure": "a calculated one from the Materials Project", "slab": {"atoms": 60, "thickness_A": 11.1, "surface_cell": {"a": 6.7, "b": 13.39, "gamma": 86.7}}}, "ground_state": {"method": "r²SCAN", "program": "dft", "energy_above_hull_meV_per_atom": 44, "magnetic_order": "none"}, "notes_on_the_results": {"notes": ["Relaxed in a learned potential, the crystal itself gains a little by distorting, which may have lowered this surface energy by up to 0.08 J/m².", "The cut breaks 17.9 La–Rh (3.35 Å), 13.4 Rh–Si (2.44 Å), 8.9 La–Si (3.25 Å), 8.9 Rh–Rh (2.81 Å) and 2.2 La–La (3.63 Å) bonds per nm², for the two new faces together.", "Another cut of this face gives 1.61 J/m², as the mean of its two sides.", "The remaining notes are on the crystal's structure and ground state.", "The crystal lies 44 meV per atom above another structure of this formula, one from the Materials Project in space group Imma."]}, "run_times": {"this_property": ["The learned potential PET-OMat, first guess at the structure, which DFT may not use (6 atoms): 9 s on 4 vCPUs (Intel Xeon).", "The learned potential PET-OMat, screening and relaxations of candidate slabs, 3 runs (at most 112 atoms): from 49 s (1 face) to 4.7 min (11 faces) on 16 vCPUs (AMD EPYC), summing to 6.6 min.", "r²SCAN relaxation in a fixed cell, 6 runs (cell with vacuum): from 19 s (24 atoms, 49 k-points, 5 steps) to 2.5 min (36 atoms, 36 k-points, 11 steps) on 16 vCPUs (AMD EPYC), summing to 7.3 min.", "r²SCAN single point, 9 runs: from 14 s (24 atoms, 100 k-points, cell with vacuum) to 2.4 min (60 atoms, 45 k-points, cell with vacuum) on 16 vCPUs (AMD EPYC), summing to 8.0 min.", "r²SCAN single point, 3 runs (6 atoms): from 12 s (1,800 k-points) to 41 s (2,430 k-points) on 4 vCPUs, summing to 93 s.", "Together these used 6.0 vCPU-hours.", "These runs were for 6 cuts of its faces together."]}}